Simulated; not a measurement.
{"formula": "Sc2VInC", "space_group": "P4/mmm", "property": "orbital make-up of the electronic states", "method": {"name": "r²SCAN, with Löwdin's projections of the states", "program": "our DFT code", "known_error": "In our tests on 61 crystals, our DFT code and VASP agreed within 0.05 eV on a centre and 1 point on a share nine times in ten, but another choice of orbitals often changes a share by 10 to 60% of itself, and typically moves a centre by 0.1 eV, or by 0.3 for an early metal's d and 0.7 for a metal's p."}, "notes": ["Our DFT code projects the states on free atoms' orbitals, made orthogonal by Löwdin's method, and our own script averages over energy, so counts and shares are approximate.", "A shell's centre is the mean energy of the middle 80% of its filled states, over all its element's atoms, and its marks are the means around their 10% and 90% points. Its count includes its share of the bonds, so a formally empty shell has one too.", "Energies are from the Fermi level, and states are counted down to −17 eV. A shell may have gaps between its marks, so its centre is a mean and needn't be a level. Weight in a distant band can pull a mark far out, and the centre too.", "Densities of states are of both spins, and are converged to about 5%, except beside narrow peaks and in dips. Those at the Fermi level are averaged over about 0.1 eV, so beside a steep edge they take in its tail.", "The rest of the states lies in shells that aren't named, such as most elements' outer s, or in no orbital, as between the atoms. Most metals' empty p shells aren't projected on, so their neighbours' counts and shares take in part of that weight.", "The d shell of Sc is wide enough to take in part of the neighbours' states, so its weight in the filled states and at the Fermi level can be too high.", "These states are calculated without spin–orbit coupling, which would split In 5p.", "The remaining notes are on the crystal's structure and ground state.", "r²SCAN can give a metal moments that are too large, or that the real one lacks, and can choose the wrong order."], "structure": {"cell": {"a": 4.575, "c": 4.076}, "sites": [["Sc", "2e", 0, 0.5, 0.5], ["V", "1a", 0, 0, 0], ["In", "1c", 0.5, 0.5, 0], ["C", "1b", 0, 0, 0.5]], "relaxed_in": "r²SCAN", "starting_structure": "a calculated one from the Alexandria database"}, "values": {"filled_shells": {"Sc 3d": {"electrons_per_atom": 1.8, "centre_eV": -2.22, "lower_mark_eV": null, "upper_mark_eV": -0.6}, "V 3d": {"electrons_per_atom": 3.7, "centre_eV": -1.86, "lower_mark_eV": -4.5, "upper_mark_eV": -0.6}, "In 5s": {"electrons_per_atom": 1.2, "centre_eV": -6.1, "lower_mark_eV": -6.9, "upper_mark_eV": -3.8}, "In 5p": {"electrons_per_atom": 2.8, "centre_eV": -2.01, "lower_mark_eV": -4.3, "upper_mark_eV": -1.0}, "C 2p": {"electrons_per_atom": 3.5, "centre_eV": -3.16, "lower_mark_eV": -4.5, "upper_mark_eV": -1.9}}, "states_at_the_fermi_level_per_eV_per_atom": 0.28, "mean_states_per_eV_per_atom_in_ranges_from_the_fermi_level": {"−1.5 to 0 eV": 0.58, "−0.3 to 0 eV": 0.24, "0 to 0.3 eV": 0.35, "0 to 1.5 eV": 0.69}, "shares_at_the_fermi_level_percent": {"Sc 3d": 46, "V 3d": 42, "In 5p": 5, "C 2p": 2, "the rest": 5}, "states_at_the_fermi_level_per_eV_per_atom_of_its_element": {"Sc 3d": 0.32, "V 3d": 0.58, "In 5s": 0.006, "In 5p": 0.068, "C 2p": 0.028}}, "ground_state": {"method": "r²SCAN", "program": "our DFT code", "energy_above_hull_meV_per_atom": 46, "magnetic_order": "ferromagnetic"}, "notes_on_the_results": {"notes": ["Part of Sc 3d lies far down, among the s bands, which pull its lower mark down to −6.4 eV, so that isn't given as a value.", "Within 1.5 eV of the Fermi level the density of states, per eV and atom and averaged over about 0.1 eV, is highest (1.56) at the upper end of that range. Within 1.5 eV of the Fermi level it is lowest (0.22) at −0.20 eV."]}, "run_times": {"this_property": ["Our DFT code, r²SCAN single point with density of states (5 atoms, 576 k-points, 3,136-point k-mesh for the density of states, spin-polarised): 18 s on 16 vCPUs (AMD EPYC)."]}}